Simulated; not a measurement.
{"material": "amorphous SiO₂/largely crystalline HfO₂ with an oxide layer of 50% Be and 50% Ti", "family": "dipole layers between amorphous silica and largely crystalline hafnia", "design": {"dopant": "Ti", "codopant": "Be", "share": 50}, "added_cations_1e14_per_cm2": {"Be": 3.63, "Ti": 3.63}, "method": "Learned potentials made this structure. NEP89 quenched the two films, and PET-MAD relaxed them, and then, with every mass set to 25 u, melted the middle of the stack at 5000 K, held it at 3200 K for 4.5 ps, cooled it to 1400 K in 9 ps and then to 100 K, and relaxed it. r²SCAN at 500 eV (PAW, Γ point, dipole correction) then relaxed it for up to 12 steps, towards 0.12 eV/Å. Atoms tagged 0 stayed where the potentials put them, and those tagged 2 moved as one body. The undoped stacks' and crystalline oxides' values were calculated beforehand in the DFT code, with the same PAW files. A threshold shift is the vacuum step of a blank, which is the same stack with a layer of HfO₂, less this stack's.", "check_against_measurements": "This method missed its check: for six elements, differences between mean shifts were 0.32 V off, where 0.25 was allowed and predicting no change gives 0.44. That supports a large change's direction, and not its size. The other quantities are unchecked. No measured shift was compared for Be. Measured with Ti alone, in other stacks: about +0.25 V for 1 nm of its oxide (Maeng et al., Applied Physics Letters 96, 082905, 2010).", "limits": "There is no silicon channel, gate metal or fixed charge, and the layer was put at the interface by hand. The potentials have no explicit long-range electrostatics. PET-MAD's energies favour large dipoles more than r²SCAN's do, so it probably exaggerates differences between layers. The slab's free faces can set its gap. The melt's height is fixed by an assumed volume for each oxide, which the added thickness mostly repeats.", "note": "This is one small glass. Its step scatters from glass to glass by 0.6 to 1.2 V, depending on the layer, so only the mean of many is a prediction. A state's shares are as the DFT code divides it among the atoms, and another division would give other shares.", "zero_of_the_shifts": "The blank only adds HfO₂ to HfO₂, which should shift nothing, yet its vacuum step lies 0.26 ± 0.05 V from that of the stack with no layer, for an unknown cause. So the zero of these shifts is unsure by about that much, and those from the blank were mostly more negative than the measured ones.", "threshold_shift_of_all_cells_V": {"mean": 0.081, "standard_error": 0.068, "cells": 128, "mean_from_the_stack_with_no_layer": 0.345}, "r2SCAN": {"vacuum_step_hafnia_less_silica_eV": -1.349, "slab_gap_eV": 2.955, "highest_filled_state_shares": {"O": 0.95, "Si": 0.0, "Hf": 0.05, "Be": 0.0, "Ti": 0.0}, "lowest_empty_state_shares": {"O": 0.19, "Si": 0.0, "Hf": 0.03, "Be": 0.0, "Ti": 0.78}, "threshold_shift_V": -0.2, "largest_force_left_eV_per_angstrom": 0.117, "dopants": {"Be": {"effective_coordination_number": 3.07, "oxygen_bond_angstrom": 1.568, "share_of_its_oxygens_on_Si": 0.5, "share_of_its_oxygens_on_Hf": 0.43}, "Ti": {"effective_coordination_number": 4.48, "oxygen_bond_angstrom": 1.882, "share_of_its_oxygens_on_Si": 0.28, "share_of_its_oxygens_on_Hf": 0.67}}, "Si_O_Si_bridges": 41, "oxygens_on_one_Si": 15, "O_O_bonds": 0}, "structure_from_the_learned_potentials": {"cell_angstrom": [10.5, 10.5, 28.0], "elements": "O O Si O O O O O O O Si O O O Si Si O O Si Si O O Si Si O O Si O Si Si O Si Si Si Si Si O Si Si O Si O Si O O O O O Si O O O O O O Si O O O O O O O Si O O Si O O O O O Hf O O Hf O O O O O Hf Hf Hf O Hf O O O O Hf O O O Hf O O Hf Hf O O O O O O O Hf O O O Hf Hf Hf O O O O O O O O Hf O O O Hf Hf Hf O Hf O Hf O O Hf O O O O Hf Hf Hf O O O O Be Be O O Ti O O Be Be O O Ti Ti Ti O O O O", "tags": "01011101001011010000100101111100011100000000010100001111011111011111100021121221221111222221221111221121121221112112212122112112122221121122122111111111111111111111", "positions_angstrom": [[8.918, 8.432, 8.218], [3.338, 0.058, 12.081], [9.775, 1.052, 6.984], [7.746, 10.151, 9.885], [9.39, 8.655, 11.066], [5.579, 0.834, 10.91], [4.837, 8.443, 7.816], [10.068, 6.617, 12.404], [6.283, 1.078, 8.431], [0.777, 1.049, 6.396], [5.859, 7.457, 10.93], [5.702, 6.305, 5.387], [1.063, 10.318, 10.517], [4.852, 6.808, 9.819], [7.134, 6.383, 6.259], [1.767, 10.072, 11.958], [3.78, 4.45, 5.132], [2.109, 9.531, 5.272], [1.842, 8.138, 6.113], [5.511, 2.351, 7.786], [5.917, 6.448, 12.147], [2.535, 3.349, 7.086], [4.111, 5.93, 5.783], [8.102, 3.814, 10.308], [6.579, 3.515, 7.563], [10.048, 8.748, 13.836], [0.553, 1.193, 9.784], [2.516, 2.762, 11.891], [9.271, 8.015, 12.565], [8.395, 8.702, 9.756], [4.159, 5.885, 7.407], [8.142, 3.76, 7.285], [2.794, 3.078, 8.655], [10.446, 1.918, 12.638], [2.691, 4.209, 11.272], [6.84, 4.241, 19.155], [8.94, 2.442, 6.684], [2.239, 0.499, 5.97], [9.228, 8.556, 6.627], [8.087, 7.658, 5.858], [5.133, 6.892, 8.25], [8.111, 5.044, 6.26], [3.501, 2.99, 5.821], [4.367, 2.756, 8.854], [4.866, 2.257, 6.311], [10.483, 2.078, 11.02], [2.849, 6.98, 5.464], [6.638, 4.463, 10.624], [3.508, 9.333, 8.145], [3.264, 0.193, 7.251], [6.653, 6.576, 7.802], [2.259, 8.384, 7.682], [7.263, 7.623, 10.156], [4.168, 4.698, 11.593], [1.506, 5.246, 11.881], [4.495, 10.155, 11.016], [0.204, 7.961, 6.17], [2.418, 4.28, 9.666], [7.781, 2.214, 10.39], [5.559, 3.918, 15.805], [5.274, 8.84, 11.502], [1.694, 8.528, 12.382], [8.663, 4.085, 8.796], [6.881, 0.981, 9.939], [3.666, 9.807, 9.667], [9.207, 4.368, 11.306], [5.742, 4.846, 11.928], [1.838, 1.849, 9.086], [1.214, 0.806, 12.973], [9.102, 10.183, 6.375], [2.8, 1.732, 5.039], [9.939, 0.973, 8.604], [10.31, 7.946, 22.534], [1.76, 7.889, 18.898], [5.784, 6.375, 15.054], [6.81, 2.698, 22.537], [3.911, 6.767, 17.503], [1.563, 3.991, 22.909], [3.31, 1.223, 21.147], [2.797, 2.503, 14.565], [10.308, 9.197, 20.951], [3.31, 2.697, 22.535], [6.319, 2.165, 16.754], [10.208, 8.67, 18.971], [10.242, 6.964, 17.572], [1.257, 3.901, 15.281], [8.56, 1.552, 22.961], [3.31, 6.474, 21.149], [6.811, 6.473, 21.149], [8.558, 9.241, 22.909], [8.56, 5.361, 21.436], [10.379, 9.422, 17.106], [10.311, 6.475, 21.145], [1.559, 1.55, 22.959], [0.635, 0.87, 17.379], [8.464, 4.916, 19.275], [10.143, 2.123, 18.511], [10.297, 3.987, 18.785], [3.31, 7.947, 22.536], [5.06, 1.551, 22.96], [1.404, 10.438, 19.27], [2.007, 7.869, 16.083], [10.309, 1.224, 21.148], [5.266, 4.824, 19.353], [0.174, 4.59, 16.891], [5.061, 6.801, 22.961], [4.64, 4.777, 17.353], [6.809, 9.196, 20.952], [10.309, 3.948, 20.954], [0.756, 6.119, 14.669], [8.083, 6.629, 17.549], [10.5, 7.948, 15.605], [6.811, 7.946, 22.536], [2.811, 4.987, 16.244], [1.464, 5.091, 19.208], [5.056, 3.992, 22.909], [8.556, 3.993, 22.911], [3.213, 6.689, 13.729], [6.81, 1.224, 21.149], [4.971, 9.979, 19.249], [8.562, 6.8, 22.961], [5.06, 0.11, 21.436], [8.404, 7.76, 19.162], [8.699, 10.254, 19.283], [3.31, 3.947, 20.951], [3.959, 7.331, 15.453], [6.929, 9.427, 18.741], [1.559, 0.111, 21.434], [6.96, 2.764, 18.554], [5.06, 5.361, 21.436], [5.059, 9.241, 22.909], [8.558, 0.112, 21.436], [6.81, 3.946, 20.953], [2.736, 0.135, 17.089], [3.073, 9.423, 18.763], [1.558, 9.241, 22.907], [6.605, 0.201, 17.213], [7.757, 2.224, 15.427], [3.31, 9.195, 20.952], [10.31, 2.697, 22.537], [1.751, 6.273, 17.583], [1.559, 5.361, 21.436], [1.559, 6.801, 22.961], [6.762, 5.15, 17.626], [6.176, 4.175, 13.292], [10.137, 0.934, 15.644], [2.526, 1.948, 13.136], [5.939, 4.805, 14.618], [5.157, 8.864, 15.247], [4.981, 1.007, 15.562], [8.606, 0.822, 14.757], [7.74, 7.915, 13.144], [8.526, 7.198, 15.622], [5.927, 10.194, 15.749], [10.291, 5.24, 11.764], [7.385, 9.857, 14.954], [4.258, 2.72, 17.499], [3.41, 1.708, 16.202], [1.565, 6.765, 13.067], [6.974, 7.974, 14.79], [1.645, 2.469, 16.711], [0.276, 3.166, 13.632], [9.065, 1.186, 13.033], [6.726, 8.026, 17.296]]}, "structure_after_r2SCAN": {"cell_angstrom": [10.5, 10.5, 28.0], "elements": "O O Si O O O O O O O Si O O O Si Si O O Si Si O O Si Si O O Si O Si Si O Si Si Si Si Si O Si Si O Si O Si O O O O O Si O O O O O O Si O O O O O O O Si O O Si O O O O O Hf O O Hf O O O O O Hf Hf Hf O Hf O O O O Hf O O O Hf O O Hf Hf O O O O O O O Hf O O O Hf Hf Hf O O O O O O O O Hf O O O Hf Hf Hf O Hf O Hf O O Hf O O O O Hf Hf Hf O O O O Be Be O O Ti O O Be Be O O Ti Ti Ti O O O O", "tags": "01011101001011010000100101111100011100000000010100001111011111011111100021121221221111222221221111221121121221112112212122112112122221121122122111111111111111111111", "positions_angstrom": [[8.918, 8.432, 8.218], [3.327, 0.013, 12.085], [9.775, 1.052, 6.984], [7.73, 10.118, 9.887], [9.393, 8.605, 11.046], [5.582, 0.803, 10.923], [4.837, 8.443, 7.816], [10.146, 6.488, 12.214], [6.283, 1.078, 8.431], [0.777, 1.049, 6.396], [5.844, 7.409, 10.945], [5.702, 6.305, 5.387], [1.113, 10.22, 10.388], [4.833, 6.798, 9.818], [7.134, 6.383, 6.259], [1.763, 9.906, 11.838], [3.78, 4.45, 5.132], [2.109, 9.531, 5.272], [1.842, 8.138, 6.113], [5.511, 2.351, 7.786], [5.856, 6.374, 12.152], [2.535, 3.349, 7.086], [4.111, 5.93, 5.783], [8.097, 3.777, 10.295], [6.579, 3.515, 7.563], [10.105, 8.517, 13.775], [0.586, 1.137, 9.746], [2.599, 2.559, 11.798], [9.316, 7.838, 12.483], [8.381, 8.669, 9.754], [4.159, 5.885, 7.407], [8.142, 3.76, 7.285], [2.794, 3.078, 8.655], [10.444, 1.687, 12.603], [2.718, 4.04, 11.267], [6.894, 3.769, 19.031], [8.94, 2.442, 6.684], [2.239, 0.499, 5.97], [9.228, 8.556, 6.627], [8.087, 7.658, 5.858], [5.133, 6.892, 8.25], [8.111, 5.044, 6.26], [3.501, 2.99, 5.821], [4.367, 2.756, 8.854], [4.866, 2.257, 6.311], [10.496, 1.957, 11.006], [2.849, 6.98, 5.464], [6.644, 4.48, 10.539], [3.508, 9.333, 8.145], [3.264, 0.193, 7.251], [6.653, 6.576, 7.802], [2.259, 8.384, 7.682], [7.248, 7.593, 10.173], [4.175, 4.584, 11.584], [1.51, 4.995, 11.918], [4.518, 10.114, 11.024], [0.204, 7.961, 6.17], [2.408, 4.253, 9.678], [7.761, 2.187, 10.384], [5.719, 3.454, 15.648], [5.275, 8.798, 11.536], [1.765, 8.361, 12.205], [8.663, 4.085, 8.796], [6.874, 0.952, 9.936], [3.686, 9.781, 9.677], [9.201, 4.228, 11.331], [5.752, 4.769, 11.866], [1.854, 1.829, 9.059], [1.188, 0.57, 12.875], [9.102, 10.183, 6.375], [2.8, 1.732, 5.039], [9.939, 0.973, 8.604], [10.346, 7.431, 22.401], [1.736, 7.376, 18.85], [5.749, 5.93, 15.093], [6.845, 2.183, 22.403], [3.94, 6.387, 17.473], [1.598, 3.476, 22.775], [3.346, 0.708, 21.014], [2.927, 2.082, 14.406], [10.344, 8.683, 20.817], [3.346, 2.182, 22.401], [6.427, 1.725, 16.625], [10.238, 8.196, 18.857], [10.283, 6.522, 17.416], [1.429, 3.467, 15.175], [8.596, 1.038, 22.827], [3.346, 5.959, 21.015], [6.847, 5.958, 21.015], [8.594, 8.726, 22.775], [8.596, 4.846, 21.302], [10.401, 9.014, 17.03], [10.347, 5.96, 21.011], [1.595, 1.036, 22.825], [0.792, 0.398, 17.25], [8.516, 4.435, 19.155], [10.302, 1.664, 18.366], [10.353, 3.52, 18.662], [3.346, 7.432, 22.402], [5.095, 1.036, 22.827], [1.47, 9.915, 19.124], [2.058, 7.518, 16.097], [10.345, 0.709, 21.015], [5.324, 4.361, 19.192], [0.35, 4.172, 16.778], [5.096, 6.286, 22.827], [4.768, 4.401, 17.157], [6.845, 8.682, 20.819], [10.345, 3.433, 20.821], [0.807, 5.931, 14.522], [8.158, 6.177, 17.384], [10.537, 7.594, 15.51], [6.847, 7.431, 22.402], [2.944, 4.67, 16.032], [1.507, 4.615, 19.098], [5.092, 3.477, 22.776], [8.592, 3.478, 22.777], [3.248, 6.53, 13.619], [6.846, 0.709, 21.015], [5.0, 9.423, 19.115], [8.598, 6.286, 22.827], [5.096, -0.404, 21.302], [8.429, 7.273, 19.016], [8.719, 9.774, 19.168], [3.345, 3.432, 20.817], [3.976, 6.975, 15.397], [6.966, 8.943, 18.609], [1.594, -0.404, 21.3], [7.04, 2.299, 18.429], [5.095, 4.846, 21.303], [5.095, 8.726, 22.775], [8.594, -0.403, 21.302], [6.845, 3.431, 20.819], [2.851, -0.298, 16.979], [3.125, 8.853, 18.61], [1.594, 8.727, 22.773], [6.614, -0.244, 17.136], [7.982, 1.754, 15.448], [3.346, 8.681, 20.818], [10.346, 2.182, 22.403], [1.788, 5.824, 17.486], [1.595, 4.846, 21.303], [1.594, 6.286, 22.827], [6.855, 4.693, 17.5], [6.274, 4.006, 13.146], [10.336, 0.447, 15.473], [2.717, 1.566, 12.924], [6.01, 4.441, 14.534], [5.214, 8.475, 15.167], [5.103, 0.599, 15.398], [8.759, 0.366, 14.674], [7.811, 7.625, 13.076], [8.596, 6.777, 15.463], [5.994, 9.783, 15.667], [10.334, 5.052, 11.749], [7.46, 9.436, 14.914], [4.343, 2.346, 17.316], [3.521, 1.274, 16.051], [1.607, 6.602, 12.958], [7.022, 7.605, 14.731], [1.76, 2.028, 16.544], [0.289, 2.907, 13.612], [9.076, 0.912, 12.963], [6.82, 7.588, 17.096]]}, "run_times": ["melt and quench of 2 cells with the learned potential PET-MAD, 64 runs (164 atoms): 2,217 to 6,527 s each on 4 vCPUs (AMD EPYC, Intel Xeon).", "r²SCAN relaxation, 128 runs (164 atoms): 104 to 839 s each on 16 vCPUs (AMD EPYC, Intel Xeon).", "HSE06 single point, 4 runs (164 atoms): 380 to 562 s each on 16 vCPUs (AMD EPYC)."]}